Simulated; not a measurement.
{"formula": "Ca3V2Si3O12", "space_group": "P-1", "property": "refractive index and optical absorption", "method": {"name": "r²SCAN+U by independent particles, moved to HSE06's gap, without excitons, local fields, phonons or spin–orbit coupling", "program": "dft", "known_error": "We have no test on magnets, and in our tests on 54 other crystals with direct gaps over 1.2 eV, it missed the refractive index measured below the gap by 3% on average."}, "notes": ["The onsets share the error of HSE06's gap. In our tests on seven magnetic oxides of Ti or V, HSE06's gap was 0.9 to 2.2 eV wider than the measured one.", "The remaining notes are on the crystal's structure and ground state.", "In our tests on oxides, the gap in r²SCAN with a U missed measured ones by 0.5 eV on average, and was about as often too wide as too narrow.", "r²SCAN+U can choose the wrong magnetic order, or give one to a crystal that really has none.", "With a U, an order of the d orbitals can distort a crystal far more than it really does."], "caution": "Some of these results are doubtful; see the notes after them.", "structure": {"cell": {"a": 10.438, "b": 10.456, "c": 10.463, "alpha": 109.35, "beta": 109.55, "gamma": 109.42}, "sites": [["Ca", "2i", 0.1234, 0.2468, 0.3733], ["Ca", "2i", 0.1233, 0.3751, 0.7495], ["Ca", "2i", 0.2504, 0.874, 0.6253], ["Ca", "2i", 0.2517, 0.3761, 0.1258], ["Ca", "2i", 0.3763, 0.1261, 0.2513], ["Ca", "2i", 0.3756, 0.7499, 0.1254], ["V", "1a", 0, 0, 0], ["V", "1b", 0, 0, 0.5], ["V", "1c", 0, 0.5, 0], ["V", "1d", 0.5, 0, 0], ["V", "1e", 0.5, 0.5, 0], ["V", "1f", 0.5, 0, 0.5], ["V", "1g", 0, 0.5, 0.5], ["V", "1h", 0.5, 0.5, 0.5], ["Si", "2i", 0.1247, 0.7499, 0.8754], ["Si", "2i", 0.125, 0.8757, 0.2509], ["Si", "2i", 0.2504, 0.1249, 0.8754], ["Si", "2i", 0.2499, 0.6251, 0.3752], ["Si", "2i", 0.3749, 0.6248, 0.7495], ["Si", "2i", 0.3755, 0.2503, 0.625], ["O", "2i", 0.0085, 0.2028, 0.1152], ["O", "2i", 0.0091, 0.3028, 0.8914], ["O", "2i", 0.0864, 0.7022, 0.6951], ["O", "2i", 0.0877, 0.8851, 0.3941], ["O", "2i", 0.1063, 0.6166, 0.4102], ["O", "2i", 0.1085, 0.9906, 0.697], ["O", "2i", 0.1162, 0.6078, 0.914], ["O", "2i", 0.118, 0.0106, 0.2067], ["O", "2i", 0.1944, 0.4908, 0.6067], ["O", "2i", 0.195, 0.2033, 0.5877], ["O", "2i", 0.2034, 0.5874, 0.1947], ["O", "2i", 0.2035, 0.1161, 0.009], ["O", "2i", 0.2956, 0.4906, 0.3837], ["O", "2i", 0.2974, 0.305, 0.9126], ["O", "2i", 0.305, 0.8925, 0.0084], ["O", "2i", 0.3054, 0.9117, 0.2972], ["O", "2i", 0.383, 0.5864, 0.8921], ["O", "2i", 0.3839, 0.2973, 0.4914], ["O", "2i", 0.3933, 0.8031, 0.5093], ["O", "2i", 0.3945, 0.0886, 0.8856], ["O", "2i", 0.41, 0.8033, 0.7945], ["O", "2i", 0.412, 0.1066, 0.615], ["O", "2i", 0.4904, 0.3836, 0.2943], ["O", "2i", 0.4905, 0.6081, 0.1963]], "relaxed_in": "r²SCAN+U (U = 1 eV on V)", "starting_structure": "a calculated one from the Materials Project"}, "values": {"refractive_index_at_long_wavelengths": 1.8, "electronic_permittivity": 3.25, "refractive_index_at_589_nm": 1.83, "refractive_index_at_589_nm_by_polarisation": {"at 28° from c": 1.82, "at 30° from b": 1.83, "at 24° from a": 1.84}, "abbe_number": 38, "onset_of_direct_absorption_at_1_per_μm_eV": 3.21, "onset_above_band_gap_eV": 0.2, "onset_of_direct_absorption_at_10_per_μm_eV": 5.52, "direct_absorption_at_589_nm_per_μm": 0, "efficiency_of_an_ideal_solar_cell_0.5_μm_thick_by_direct_absorption_percent": 2.4}, "ground_state": {"method": "r²SCAN+U", "program": "dft", "energy_above_hull_meV_per_atom": 0, "magnetic_order": "ferromagnetic", "kind_of_order_is_decided_in_this_method": false}, "notes_on_the_results": {"notes": ["Every transition is moved up by 1.66 eV, which makes the least direct gap 3.01 eV, as in HSE06. That is also its band gap.", "The transition across r²SCAN+U's least direct gap, at Γ, is forbidden or nearly so: its Kane energy 2|p|²/m is under 0.01 eV. No transition at that point up to 3.0 eV higher has a mean Kane energy of 1 eV.", "The polarisations' onsets lie close together: their spread, from where one reaches 1 per μm to where all do, is 0.06 eV.", "Up to 10 eV, the mean ε₂, smoothed, has 5 peaks, of which the lowest in energy and the most prominent are 0.27 at 3.5 eV, 1.2 at 5.7 eV, 2.8 at 8.3 eV and 3.2 at 8.8 eV.", "Sunlight (AM1.5G) offers 1.8 mA/cm² above the band gap of 3.01 eV, of which a film 500 nm thick on a mirror, with no reflection at its front, absorbs 1.0. With only the radiative loss of a perfect absorber with that gap, a film's efficiency would be 2.4%. That is as uncertain as the absorption near the edge.", "The shift exceeds the gap that it corrects, so the strength of the absorption near the edge is uncertain. Where that absorption is strong, the index is uncertain too, even at long wavelengths. In a magnet one shift for all transitions is crude, and those within an ion's own shell, which colour many such crystals, are missing.", "The remaining notes are on the crystal's structure and ground state.", "The crystal's structure is within 0.1 Å of space group Ia-3d.", "The crystal's relaxation began in space group Ia-3d with 80 atoms in the primitive cell, and didn't keep that symmetry.", "The magnetic order is undecided, since the lowest states are too close to rank with confidence.", "The gap depends on the order: in r²SCAN+U and on the same k-points, another state, with opposed spins and no net moment, has a gap that is 0.13 eV wider."]}, "run_times": {"this_property": ["HSE06 single point with band energies (80 atoms, 8 k-points, bands at 1 k-point, spin-polarised): 3.4 min on 32 vCPUs (AMD EPYC).", "r²SCAN+U single point with independent-particle optics (80 atoms, 4×4×4 k-mesh, 304 empty bands, spin-polarised): 2.1 h on 32 vCPUs (AMD EPYC).", "r²SCAN+U single point with independent-particle optics (80 atoms, 4×4×4 k-mesh, 1 k-point for the optics, 197 empty bands, spin-polarised): 37 min on 16 vCPUs (AMD EPYC).", "Together these used 78 vCPU-hours."]}}